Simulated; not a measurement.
{"formula": "Ni3Sb", "space_group": "Fm-3m", "property": "electron–phonon coupling and superconductivity", "method": {"name": "An attempt at harmonic phonons and their coupling to the electrons by linear response in r²SCAN, without spin–orbit coupling", "program": "dft", "known_error": "In our tests, several metals that have been made had an imaginary phonon in PBEsol, and of the 48 that didn't, three had one in r²SCAN."}, "notes": ["The remaining notes are on the crystal's structure and ground state.", "A real form can lie above another if it is made at high pressure or temperature. DFT can also misrank two forms, as r²SCAN puts rutile above anatase, and hcp Co above bcc."], "caution": "The crystal's structure or ground state is in some doubt; see the notes after the results.", "values": {"electron_phonon_coupling_lambda": null, "superconducting_temperature_K": null}, "structure": {"cell": {"a": 5.865}, "sites": [["Ni", "4a", 0, 0, 0], ["Ni", "8c", 0.25, 0.25, 0.25], ["Sb", "4b", 0.5, 0.5, 0.5]], "relaxed_in": "r²SCAN", "starting_structure": "a calculated one from the Materials Project"}, "ground_state": {"method": "r²SCAN", "program": "dft", "energy_above_hull_meV_per_atom": 68, "magnetic_order": "none"}, "notes_on_the_results": {"notes": ["No value is given. In r²SCAN it has an imaginary harmonic phonon, of 6.8i meV at q = (0.67, 0.67, 0) in the reciprocal axes of the cell that is given. The crystal may distort, or be held by its atoms' own motion, or the functional may be wrong. In that phonon, Ni has 79% of the atoms' mean square displacement and Sb 21%. Of the mean square motion between Ni and its nearest neighbours (Ni and Sb), 1% is along the bonds and the rest across them.", "The remaining notes are on the crystal's structure and ground state.", "Another structure of this formula, one built by analogy with a form of Pt₃Sb, in space group I4/mmm, lies 48 meV per atom below the crystal.", "Another structure of this formula, a measured one (COD 1537947) in space group Pmmn, lies 40 meV per atom below the crystal."]}, "run_times": {"this_property": ["r²SCAN single point (4 atoms, 6×6×6 k-mesh): 3 s on 4 vCPUs (AMD EPYC).", "r²SCAN relaxation, 2 runs (4 atoms): 6 s (9×9×9 k-mesh, 5 steps) and 10 s (16×16×16 k-mesh, 4 steps) on 4 vCPUs (AMD EPYC).", "r²SCAN DFPT electron–phonon coupling with its ground state, Boltzmann resistivity and Eliashberg equations, stopped early after an imaginary phonon (4 atoms, 9×9×9 k-mesh, 3×3×3 q-mesh): 41 s on 16 vCPUs (AMD EPYC).", "Together these used 12 vCPU-minutes."]}}